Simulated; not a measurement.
{"formula": "LaCl2F", "space_group": "C2/c", "property": "electric field gradients and quadrupole couplings", "method": {"name": "r²SCAN", "program": "dft", "known_error": "In our tests on 74 crystals, 83 quadrupole couplings of various elements lay typically 10% from the measured ones, and within 25% four times in five, though small ones can be far off."}, "notes": ["The gradients are for atoms at rest. Vzz is the tensor's principal value of largest size. A coupling is the size of eQVzz/h, for the isotope's tabulated quadrupole moment Q (Stone, IAEA, INDC(NDS)-0833, 2021).", "The remaining notes are on the crystal's structure and ground state.", "The gap of a halide in r²SCAN is typically 25 to 35% too narrow, by our tests."], "structure": {"cell": {"a": 9.294, "b": 6.12, "c": 7.2, "beta": 109.76}, "sites": [["La", "4e", 0, 0.2336, 0.25], ["Cl", "8f", 0.1903, 0.4713, 0.6072], ["F", "4a", 0, 0, 0]], "relaxed_in": "r²SCAN", "starting_structure": "a calculated one, made by putting other elements into a structure from the Materials Project or the Crystallography Open Database and relaxing it with the learned potential PET-OMat"}, "values": {"sites": {"La": {"Vzz_1e21_V_per_m2": -10.8, "asymmetry": 0.65, "isotope": "139La", "quadrupole_coupling_size_MHz": 54.0, "highest_NQR_line_MHz": 11.0}, "Cl": {"Vzz_1e21_V_per_m2": -5.38, "asymmetry": 0.56, "Vzz_axis": "at 84° to its shortest bond (to La)", "isotope": "35Cl", "quadrupole_coupling_size_MHz": 10.6, "highest_NQR_line_MHz": 5.58}, "F": {"Vzz_1e21_V_per_m2": 4.4, "asymmetry": 0.36}}}, "ground_state": {"method": "r²SCAN", "program": "dft", "energy_above_hull_meV_per_atom": 20, "magnetic_order": "none"}, "notes_on_the_results": {"notes": ["By Löwdin's projections, Cl's p orbital along the axis of Vzz holds 1.90 electrons, and the two across it 1.79 each on average. These counts move charge from anions to cations, so they compare only between sites with like neighbours, and to about 0.03 electron. In our tests an imbalance of under 0.2 electron followed the gradient poorly."]}, "run_times": {"this_property": ["r²SCAN single point with electric field gradients (8 atoms, 192 k-points): 8 s on 4 vCPUs (AMD EPYC).", "r²SCAN single point (8 atoms, 192 k-points): 9 s on 4 vCPUs (AMD EPYC).", "Together these used 68 vCPU-seconds."]}}